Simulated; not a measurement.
{"material": "amorphous Sc₀.₈Si₀.₂O₀.₉₇N₀.₄₂ on GaN", "family": "amorphous insulators on GaN and silicon carbide", "design": {"channel": "GaN", "host": "Sc", "guest": "Si", "share": 0.2, "nitrogen": 0.3}, "what": "one periodic stack of amorphous Sc₀.₈Si₀.₂O₀.₉₇N₀.₄₂ and GaN(0001), with two interfaces", "formula": "Ga120Sc40H18N144O53Si10", "method": "Quenched from the melt with the learned potential PET-MAD, and partly relaxed in r²SCAN with the channel's inner planes held. The barriers use this stack's line-up, HSE06 edges for the channel, and dielectric-dependent PBE0 edges for the vibrating glass. The channel is two mirrored halves, whose backs are capped with hydrogen and face each other across a gap.", "check_against_measurements": {"summary": "Barriers for holes were compared with 18 photoemission values from three groups, mostly of simple oxides on GaN. A change of insulator within one group's values was 0.63 eV off, against 1.03 eV for predicting no change, but among the metal oxides alone it was hardly better than predicting no change. Barriers for electrons failed the same check (1.6 eV off, no better than no change), and oxynitrides, the interface's own dipole and the other properties are unchecked.", "properties": {"barrier for holes": {"bar": "missed, with an error in a change of 0.63 eV, where 0.5 was allowed and predicting no change gives 1.03", "least_change_taken_as_resolved": "0.65 eV"}}, "failed": {"barrier for electrons": "an error in a change of 1.63 eV, against a bar of 0.50 and 1.60 for predicting no change"}}, "known_limit": "Against 12 measured cases on GaN and SiC, ten of this method's conduction edges were within about 0.8 eV, as often high as low. MgO's was about 3 eV too low, and that of an oxide of Al and Ti 1.5 eV too high. So a change in the barrier for electrons between insulators was no better than predicting none.", "caveats": ["By our own rule, a cell is partly crystallised if its cations' strongest Bragg peak is over half a perfect crystal's. Glassy ones have 0.15 to 0.4 of it, and some lie between.", "The hybrid's gaps of these glasses can miss those of real films by about 2 eV either way. Silica's is 9.9 eV against a measured 8.9 (Afanas'ev and Stesmans, 2000), and MgO's barriers on GaN are 2.3 eV for holes and 0.1 for electrons, against a measured 1.2 and 2.8 (Supardan and colleagues, 2019)."], "quench_ps": 13.8, "partly_crystallised": false, "strongest_bragg_peak_of_the_cations": 0.267, "barriers_ev": {"electrons": 1.583, "holes": -0.021}, "r2scan_gap_at_one_k_point_ev": 1.822, "largest_force_left_ev_angstrom": 0.094, "structure_from_learned_potential": {"lattice_angstrom": [[9.567, 5.524, 0.0], [-9.567, 5.524, 0.0], [0.0, 0.0, 46.712]], "sites_fractional": [["Ga", 0.0034, 0.5001, 0.6046], ["Ga", 0.1622, 0.8351, 0.6031], ["Ga", 0.0065, 0.0103, 0.5979], ["Ga", 0.174, 0.3424, 0.601], ["Ga", 0.3387, 0.6758, 0.6026], ["Ga", 0.3423, 0.1775, 0.6014], ["Ga", 0.5086, 0.5121, 0.6029], ["Ga", 0.6708, 0.8404, 0.5988], ["Ga", 0.5018, 0.009, 0.5992], ["Ga", 0.6737, 0.3414, 0.5975], ["Ga", 0.8378, 0.6766, 0.5979], ["Ga", 0.8355, 0.1671, 0.6002], ["N", 0.1673, 0.6693, 0.5895], ["N", 0.3296, 0.0033, 0.5882], ["N", 0.1768, 0.1771, 0.587], ["N", 0.3398, 0.5098, 0.5881], ["N", 0.5005, 0.8395, 0.5864], ["N", 0.5066, 0.3437, 0.5869], ["N", 0.669, 0.6728, 0.5856], ["N", 0.8379, 0.0059, 0.585], ["N", 0.6714, 0.1731, 0.5856], ["N", 0.8426, 0.5089, 0.5872], ["N", 0.006, 0.8418, 0.5861], ["N", 0.0039, 0.3357, 0.5875], ["Ga", 0.1665, 0.6666, 0.5465], ["Ga", 0.332, 0.0, 0.5457], ["Ga", 0.1687, 0.1688, 0.545], ["Ga", 0.3346, 0.5018, 0.5459], ["Ga", 0.4994, 0.8333, 0.545], ["Ga", 0.5005, 0.335, 0.5451], ["Ga", 0.6661, 0.6668, 0.5445], ["Ga", 0.8335, 0.0009, 0.5441], ["Ga", 0.6675, 0.167, 0.5443], ["Ga", 0.8358, 0.5013, 0.5451], ["Ga", 0.0016, 0.8345, 0.5446], ["Ga", 0.0006, 0.3338, 0.5456], ["N", 0.0, 0.5, 0.5314], ["N", 0.1667, 0.8333, 0.5314], ["N", 0.0, 0.0, 0.5314], ["N", 0.1667, 0.3333, 0.5314], ["N", 0.3333, 0.6667, 0.5314], ["N", 0.3333, 0.1667, 0.5314], ["N", 0.5, 0.5, 0.5314], ["N", 0.6667, 0.8333, 0.5314], ["N", 0.5, 0.0, 0.5314], ["N", 0.6667, 0.3333, 0.5314], ["N", 0.8333, 0.6667, 0.5314], ["N", 0.8333, 0.1667, 0.5314], ["Ga", 0.0, 0.5, 0.4895], ["Ga", 0.1667, 0.8333, 0.4895], ["Ga", 0.0, 0.0, 0.4895], ["Ga", 0.1667, 0.3333, 0.4895], ["Ga", 0.3333, 0.6667, 0.4895], ["Ga", 0.3333, 0.1667, 0.4895], ["Ga", 0.5, 0.5, 0.4895], ["Ga", 0.6667, 0.8333, 0.4895], ["Ga", 0.5, 0.0, 0.4895], ["Ga", 0.6667, 0.3333, 0.4895], ["Ga", 0.8333, 0.6667, 0.4895], ["Ga", 0.8333, 0.1667, 0.4895], ["N", 0.1667, 0.6667, 0.4757], ["N", 0.3333, 1.0, 0.4757], ["N", 0.1667, 0.1667, 0.4757], ["N", 0.3333, 0.5, 0.4757], ["N", 0.5, 0.8333, 0.4757], ["N", 0.5, 0.3333, 0.4757], ["N", 0.6667, 0.6667, 0.4757], ["N", 0.8333, 1.0, 0.4757], ["N", 0.6667, 0.1667, 0.4757], ["N", 0.8333, 0.5, 0.4757], ["N", 0.0, 0.8333, 0.4757], ["N", 1.0, 0.3333, 0.4757], ["Ga", 0.1667, 0.6667, 0.4339], ["Ga", 0.3333, 1.0, 0.4339], ["Ga", 0.1667, 0.1667, 0.4339], ["Ga", 0.3333, 0.5, 0.4339], ["Ga", 0.5, 0.8333, 0.4339], ["Ga", 0.5, 0.3333, 0.4339], ["Ga", 0.6667, 0.6667, 0.4339], ["Ga", 0.8333, 1.0, 0.4339], ["Ga", 0.6667, 0.1667, 0.4339], ["Ga", 0.8333, 0.5, 0.4339], ["Ga", 0.0, 0.8333, 0.4339], ["Ga", 1.0, 0.3333, 0.4339], ["N", 0.0, 0.5, 0.4202], ["N", 0.1667, 0.8333, 0.4202], ["N", 0.0, 0.0, 0.4202], ["N", 0.1667, 0.3333, 0.4202], ["N", 0.3333, 0.6667, 0.4202], ["N", 0.3333, 0.1667, 0.4202], ["N", 0.5, 0.5, 0.4202], ["N", 0.6667, 0.8333, 0.4202], ["N", 0.5, 0.0, 0.4202], ["N", 0.6667, 0.3333, 0.4202], ["N", 0.8333, 0.6667, 0.4202], ["N", 0.8333, 0.1667, 0.4202], ["Ga", 0.0, 0.5, 0.3783], ["Ga", 0.1667, 0.8333, 0.3783], ["Ga", 0.0, 0.0, 0.3783], ["Ga", 0.1667, 0.3333, 0.3783], ["Ga", 0.3333, 0.6667, 0.3783], ["Ga", 0.3333, 0.1667, 0.3783], ["Ga", 0.5, 0.5, 0.3783], ["Ga", 0.6667, 0.8333, 0.3783], ["Ga", 0.5, 0.0, 0.3783], ["Ga", 0.6667, 0.3333, 0.3783], ["Ga", 0.8333, 0.6667, 0.3783], ["Ga", 0.8333, 0.1667, 0.3783], ["N", 0.1667, 0.6667, 0.3646], ["N", 0.3333, 1.0, 0.3646], ["N", 0.1667, 0.1667, 0.3646], ["N", 0.3333, 0.5, 0.3646], ["N", 0.5, 0.8333, 0.3646], ["N", 0.5, 0.3333, 0.3646], ["N", 0.6667, 0.6667, 0.3646], ["N", 0.8333, 1.0, 0.3646], ["N", 0.6667, 0.1667, 0.3646], ["N", 0.8333, 0.5, 0.3646], ["N", 0.0, 0.8333, 0.3646], ["N", 1.0, 0.3333, 0.3646], ["H", 0.3333, 1.0, 0.3427], ["H", 0.1667, 0.1667, 0.3427], ["H", 0.3333, 0.5, 0.3427], ["H", 0.5, 0.8333, 0.3427], ["H", 0.6667, 0.6667, 0.3427], ["H", 0.6667, 0.1667, 0.3427], ["H", 0.8333, 0.5, 0.3427], ["H", 0.0, 0.8333, 0.3427], ["H", 1.0, 0.3333, 0.3427], ["Ga", 0.0028, 0.4975, 0.9966], ["Ga", 0.1681, 0.8284, 0.9977], ["Ga", 0.0022, 0.9964, 0.0074], ["Ga", 0.1686, 0.3326, 0.0034], ["Ga", 0.3361, 0.6629, 0.9985], ["Ga", 0.3389, 0.169, 0.9985], ["Ga", 0.5012, 0.4937, 0.0015], ["Ga", 0.6693, 0.8323, 0.9988], ["Ga", 0.502, 0.9995, 0.0069], ["Ga", 0.6695, 0.3337, 0.9976], ["Ga", 0.8324, 0.6635, 0.998], ["Ga", 0.8389, 0.1668, 0.0016], ["N", 0.1689, 0.6639, 0.0129], ["N", 0.3329, 0.9983, 0.0124], ["N", 0.17, 0.1628, 0.0144], ["N", 0.338, 0.4991, 0.0149], ["N", 0.5031, 0.8322, 0.0131], ["N", 0.5038, 0.3276, 0.0144], ["N", 0.669, 0.6672, 0.0134], ["N", 0.8346, 0.9972, 0.0143], ["N", 0.6697, 0.1669, 0.0137], ["N", 0.8357, 0.4989, 0.0121], ["N", 0.0006, 0.8285, 0.0133], ["N", 0.0011, 0.3341, 0.0147], ["Ga", 0.1665, 0.6653, 0.0546], ["Ga", 0.3311, 0.9997, 0.0557], ["Ga", 0.1688, 0.1677, 0.0567], ["Ga", 0.3348, 0.5008, 0.0561], ["Ga", 0.5, 0.8309, 0.056], ["Ga", 0.5011, 0.3327, 0.0556], ["Ga", 0.6676, 0.6666, 0.0552], ["Ga", 0.8319, 0.9994, 0.0566], ["Ga", 0.6683, 0.1691, 0.0562], ["Ga", 0.834, 0.4998, 0.0544], ["Ga", 0.9997, 0.83, 0.056], ["Ga", 0.0002, 0.335, 0.056], ["N", 0.0, 0.5, 0.0693], ["N", 0.1667, 0.8333, 0.0693], ["N", 0.0, 0.0, 0.0693], ["N", 0.1667, 0.3333, 0.0693], ["N", 0.3333, 0.6667, 0.0693], ["N", 0.3333, 0.1667, 0.0693], ["N", 0.5, 0.5, 0.0693], ["N", 0.6667, 0.8333, 0.0693], ["N", 0.5, 0.0, 0.0693], ["N", 0.6667, 0.3333, 0.0693], ["N", 0.8333, 0.6667, 0.0693], ["N", 0.8333, 0.1667, 0.0693], ["Ga", 0.0, 0.5, 0.1112], ["Ga", 0.1667, 0.8333, 0.1112], ["Ga", 0.0, 0.0, 0.1112], ["Ga", 0.1667, 0.3333, 0.1112], ["Ga", 0.3333, 0.6667, 0.1112], ["Ga", 0.3333, 0.1667, 0.1112], ["Ga", 0.5, 0.5, 0.1112], ["Ga", 0.6667, 0.8333, 0.1112], ["Ga", 0.5, 0.0, 0.1112], ["Ga", 0.6667, 0.3333, 0.1112], ["Ga", 0.8333, 0.6667, 0.1112], ["Ga", 0.8333, 0.1667, 0.1112], ["N", 0.1667, 0.6667, 0.1249], ["N", 0.3333, 1.0, 0.1249], ["N", 0.1667, 0.1667, 0.1249], ["N", 0.3333, 0.5, 0.1249], ["N", 0.5, 0.8333, 0.1249], ["N", 0.5, 0.3333, 0.1249], ["N", 0.6667, 0.6667, 0.1249], ["N", 0.8333, 1.0, 0.1249], ["N", 0.6667, 0.1667, 0.1249], ["N", 0.8333, 0.5, 0.1249], ["N", 0.0, 0.8333, 0.1249], ["N", 1.0, 0.3333, 0.1249], ["Ga", 0.1667, 0.6667, 0.1668], ["Ga", 0.3333, 1.0, 0.1668], ["Ga", 0.1667, 0.1667, 0.1668], ["Ga", 0.3333, 0.5, 0.1668], ["Ga", 0.5, 0.8333, 0.1668], ["Ga", 0.5, 0.3333, 0.1668], ["Ga", 0.6667, 0.6667, 0.1668], ["Ga", 0.8333, 1.0, 0.1668], ["Ga", 0.6667, 0.1667, 0.1668], ["Ga", 0.8333, 0.5, 0.1668], ["Ga", 0.0, 0.8333, 0.1668], ["Ga", 1.0, 0.3333, 0.1668], ["N", 0.0, 0.5, 0.1805], ["N", 0.1667, 0.8333, 0.1805], ["N", 0.0, 0.0, 0.1805], ["N", 0.1667, 0.3333, 0.1805], ["N", 0.3333, 0.6667, 0.1805], ["N", 0.3333, 0.1667, 0.1805], ["N", 0.5, 0.5, 0.1805], ["N", 0.6667, 0.8333, 0.1805], ["N", 0.5, 0.0, 0.1805], ["N", 0.6667, 0.3333, 0.1805], ["N", 0.8333, 0.6667, 0.1805], ["N", 0.8333, 0.1667, 0.1805], ["Ga", 0.0, 0.5, 0.2224], ["Ga", 0.1667, 0.8333, 0.2224], ["Ga", 0.0, 0.0, 0.2224], ["Ga", 0.1667, 0.3333, 0.2224], ["Ga", 0.3333, 0.6667, 0.2224], ["Ga", 0.3333, 0.1667, 0.2224], ["Ga", 0.5, 0.5, 0.2224], ["Ga", 0.6667, 0.8333, 0.2224], ["Ga", 0.5, 0.0, 0.2224], ["Ga", 0.6667, 0.3333, 0.2224], ["Ga", 0.8333, 0.6667, 0.2224], ["Ga", 0.8333, 0.1667, 0.2224], ["N", 0.1667, 0.6667, 0.2361], ["N", 0.3333, 1.0, 0.2361], ["N", 0.1667, 0.1667, 0.2361], ["N", 0.3333, 0.5, 0.2361], ["N", 0.5, 0.8333, 0.2361], ["N", 0.5, 0.3333, 0.2361], ["N", 0.6667, 0.6667, 0.2361], ["N", 0.8333, 1.0, 0.2361], ["N", 0.6667, 0.1667, 0.2361], ["N", 0.8333, 0.5, 0.2361], ["N", 0.0, 0.8333, 0.2361], ["N", 1.0, 0.3333, 0.2361], ["H", 0.3333, 1.0, 0.2579], ["H", 0.1667, 0.1667, 0.2579], ["H", 0.3333, 0.5, 0.2579], ["H", 0.5, 0.8333, 0.2579], ["H", 0.6667, 0.6667, 0.2579], ["H", 0.6667, 0.1667, 0.2579], ["H", 0.8333, 0.5, 0.2579], ["H", 0.0, 0.8333, 0.2579], ["H", 1.0, 0.3333, 0.2579], ["O", 0.9863, 0.0642, 0.8752], ["Sc", 0.8348, 0.3019, 0.9375], ["Sc", 0.5272, 0.1998, 0.6627], ["Si", 0.4094, 0.0676, 0.7322], ["Sc", 0.3582, 0.3951, 0.8849], ["O", 0.8872, 0.9369, 0.8267], ["O", 0.2274, 0.3914, 0.7546], ["N", 0.1914, 0.3675, 0.9088], ["N", 0.6774, 0.8663, 0.6386], ["O", 0.1479, 0.8237, 0.6439], ["N", 0.2195, 0.1333, 0.7978], ["O", 0.9158, 0.8712, 0.7611], ["O", 0.0582, 0.3219, 0.6928], ["Sc", 0.7241, 0.2086, 0.8798], ["Sc", 0.8157, 0.3699, 0.7746], ["N", 0.0211, 0.5154, 0.7875], ["Sc", 0.028, 0.1823, 0.6641], ["O", 0.444, 0.2083, 0.8417], ["Sc", 0.6446, 0.5396, 0.7736], ["Sc", 0.8714, 0.4541, 0.7115], ["N", 0.0094, 0.7041, 0.8931], ["Sc", 0.828, 0.0065, 0.9354], ["N", 0.5265, 0.5337, 0.6435], ["Si", 0.9755, 0.6145, 0.8076], ["O", 0.9119, 0.6115, 0.6823], ["N", 0.038, 0.8848, 0.692], ["O", 0.7885, 0.8164, 0.8988], ["Sc", 0.1888, 0.4889, 0.9423], ["O", 0.999, 0.5909, 0.8426], ["N", 0.5026, 0.4864, 0.7391], ["Sc", 0.4453, 0.1329, 0.8002], ["Sc", 0.7927, 0.9049, 0.7881], ["Sc", 0.3611, 0.8609, 0.6656], ["O", 0.8325, 0.6658, 0.9575], ["O", 0.1474, 0.8174, 0.9594], ["Si", 0.0625, 0.758, 0.6756], ["N", 0.5161, 0.0298, 0.6396], ["N", 0.521, 0.4931, 0.8446], ["N", 0.3328, 0.9818, 0.7622], ["Sc", 0.0246, 0.2713, 0.8833], ["Sc", 0.8366, 0.8611, 0.7213], ["O", 0.0199, 0.0177, 0.9332], ["Sc", 0.8578, 0.8718, 0.6584], ["N", 0.9167, 0.3992, 0.8883], ["O", 0.3323, 0.2203, 0.9041], ["O", 0.6742, 0.3142, 0.9578], ["Sc", 0.1948, 0.2056, 0.9365], ["Sc", 0.0473, 0.3444, 0.7341], ["Sc", 0.65, 0.65, 0.9415], ["N", 0.4988, 0.3528, 0.7907], ["N", 0.0014, 0.4854, 0.9555], ["O", 0.1751, 0.0814, 0.7357], ["O", 0.1916, 0.3471, 0.6413], ["Si", 0.5762, 0.3993, 0.7243], ["N", 0.6849, 0.2558, 0.8083], ["O", 0.6316, 0.6954, 0.797], ["O", 0.3333, 0.0333, 0.6991], ["Sc", 0.3482, 0.3398, 0.8208], ["Sc", 0.3865, 0.1041, 0.8786], ["O", 0.7603, 0.5053, 0.8655], ["O", 0.6986, 0.9112, 0.7427], ["Sc", 0.72, 0.0607, 0.7136], ["N", 0.8189, 0.1343, 0.9058], ["N", 0.5506, 0.5086, 0.9079], ["O", 0.7116, 0.7177, 0.6881], ["O", 0.8412, 0.7073, 0.6368], ["Sc", 0.7775, 0.9471, 0.863], ["O", 0.1598, 0.9729, 0.8637], ["Sc", 0.1671, 0.7953, 0.8544], ["Sc", 0.0888, 0.0713, 0.8376], ["Sc", 0.475, 0.8714, 0.8433], ["Sc", 0.3748, 0.5628, 0.7338], ["O", 0.568, 0.2099, 0.9015], ["O", 0.346, 0.1915, 0.9595], ["O", 0.3532, 0.5446, 0.6905], ["O", 0.4599, 0.2348, 0.7338], ["O", 0.7574, 0.2803, 0.685], ["O", 0.3458, 0.6456, 0.9603], ["Sc", 0.7081, 0.5577, 0.6631], ["Sc", 0.0017, 0.6655, 0.9392], ["O", 0.804, 0.5478, 0.8018], ["Si", 0.5262, 0.6312, 0.8259], ["O", 0.3663, 0.5401, 0.8113], ["O", 0.8752, 0.0198, 0.694], ["O", 0.3884, 0.2181, 0.6408], ["O", 0.7986, 0.0893, 0.7927], ["Sc", 0.4869, 0.906, 0.7635], ["N", 0.733, 0.4573, 0.7408], ["N", 0.8111, 0.1577, 0.6426], ["O", 0.3469, 0.6943, 0.6438], ["O", 0.8451, 0.2684, 0.7398], ["O", 0.5331, 0.4814, 0.9636], ["O", 0.1674, 0.3247, 0.9648], ["O", 0.5509, 0.0584, 0.731], ["O", 0.1866, 0.728, 0.6875], ["Sc", 0.2372, 0.6063, 0.7952], ["O", 0.8386, 0.1539, 0.9628], ["O", 0.2039, 0.1793, 0.6841], ["O", 0.7002, 0.3484, 0.6388], ["N", 0.693, 0.0645, 0.8486], ["O", 0.5636, 0.3827, 0.689], ["O", 0.0677, 0.7864, 0.806], ["O", 0.1972, 0.2846, 0.851], ["Sc", 0.3576, 0.369, 0.6638], ["Si", 0.6869, 0.1036, 0.8133], ["Sc", 0.5286, 0.7033, 0.6659], ["Sc", 0.1295, 0.9493, 0.7741], ["Sc", 0.1558, 0.522, 0.6755], ["Si", 0.6502, 0.9971, 0.6512], ["O", 0.0039, 0.03, 0.6369], ["Sc", 0.6399, 0.3959, 0.8299], ["Si", 0.9207, 0.5448, 0.8752], ["O", 0.6867, 0.8372, 0.9592], ["O", 0.2788, 0.7326, 0.8281], ["Si", 0.1766, 0.0418, 0.7017], ["O", 0.364, 0.915, 0.8714], ["O", 0.3648, 0.7013, 0.7607], ["O", 0.0702, 0.518, 0.7193], ["Sc", 0.3225, 0.2739, 0.7593], ["Sc", 0.6664, 0.6236, 0.8759], ["N", 0.5684, 0.9214, 0.6836], ["Sc", 0.0026, 0.9066, 0.8968], ["Sc", 0.5188, 0.3226, 0.9332], ["N", 0.5819, 0.7598, 0.8509], ["N", 0.9879, 0.4547, 0.6448], ["Si", 0.8292, 0.3178, 0.6525], ["N", 0.5177, 0.9782, 0.8037]]}, "structure_after_r2scan": {"lattice_angstrom": [[9.567, 5.524, 0.0], [-9.567, 5.524, 0.0], [0.0, 0.0, 46.712]], "sites_fractional": [["Ga", 0.0001, 0.4968, 0.6049], ["Ga", 0.1589, 0.8317, 0.6031], ["Ga", 0.0032, 0.0075, 0.5981], ["Ga", 0.1705, 0.3391, 0.6014], ["Ga", 0.3355, 0.6731, 0.6028], ["Ga", 0.3387, 0.1745, 0.6014], ["Ga", 0.5049, 0.5091, 0.6031], ["Ga", 0.6675, 0.8375, 0.5991], ["Ga", 0.498, 0.0058, 0.5995], ["Ga", 0.6704, 0.3387, 0.5976], ["Ga", 0.8344, 0.6732, 0.5982], ["Ga", 0.8319, 0.1642, 0.6006], ["N", 0.1644, 0.6666, 0.5895], ["N", 0.3265, 0.0006, 0.5882], ["N", 0.1737, 0.1745, 0.5871], ["N", 0.3361, 0.507, 0.5882], ["N", 0.4975, 0.8371, 0.5865], ["N", 0.5038, 0.3409, 0.5869], ["N", 0.6664, 0.6705, 0.5858], ["N", 0.8348, 0.0037, 0.5852], ["N", 0.6683, 0.1705, 0.5857], ["N", 0.8397, 0.5062, 0.5872], ["N", 0.0028, 0.8391, 0.5863], ["N", 0.0007, 0.3327, 0.5877], ["Ga", 0.1662, 0.6661, 0.5466], ["Ga", 0.3316, 0.9997, 0.5458], ["Ga", 0.1684, 0.1686, 0.5452], ["Ga", 0.3342, 0.5014, 0.5461], ["Ga", 0.499, 0.8331, 0.5452], ["Ga", 0.5002, 0.3349, 0.5452], ["Ga", 0.6657, 0.6665, 0.5448], ["Ga", 0.8332, 0.0007, 0.5443], ["Ga", 0.6672, 0.1667, 0.5445], ["Ga", 0.8355, 0.5011, 0.5453], ["Ga", 0.0012, 0.8342, 0.5448], ["Ga", 0.0001, 0.3333, 0.5458], ["N", 0.0, 0.5, 0.5314], ["N", 0.1667, 0.8333, 0.5314], ["N", 0.0, 0.0, 0.5314], ["N", 0.1667, 0.3333, 0.5314], ["N", 0.3333, 0.6667, 0.5314], ["N", 0.3333, 0.1667, 0.5314], ["N", 0.5, 0.5, 0.5314], ["N", 0.6667, 0.8333, 0.5314], ["N", 0.5, 0.0, 0.5314], ["N", 0.6667, 0.3333, 0.5314], ["N", 0.8333, 0.6667, 0.5314], ["N", 0.8333, 0.1667, 0.5314], ["Ga", 0.0, 0.5, 0.4895], ["Ga", 0.1667, 0.8333, 0.4895], ["Ga", 0.0, 0.0, 0.4895], ["Ga", 0.1667, 0.3333, 0.4895], ["Ga", 0.3333, 0.6667, 0.4895], ["Ga", 0.3333, 0.1667, 0.4895], ["Ga", 0.5, 0.5, 0.4895], ["Ga", 0.6667, 0.8333, 0.4895], ["Ga", 0.5, 0.0, 0.4895], ["Ga", 0.6667, 0.3333, 0.4895], ["Ga", 0.8333, 0.6667, 0.4895], ["Ga", 0.8333, 0.1667, 0.4895], ["N", 0.1667, 0.6667, 0.4757], ["N", 0.3333, 1.0, 0.4757], ["N", 0.1667, 0.1667, 0.4757], ["N", 0.3333, 0.5, 0.4757], ["N", 0.5, 0.8333, 0.4757], ["N", 0.5, 0.3333, 0.4757], ["N", 0.6667, 0.6667, 0.4757], ["N", 0.8333, 1.0, 0.4757], ["N", 0.6667, 0.1667, 0.4757], ["N", 0.8333, 0.5, 0.4757], ["N", 0.0, 0.8333, 0.4757], ["N", 1.0, 0.3333, 0.4757], ["Ga", 0.1667, 0.6667, 0.4339], ["Ga", 0.3333, 1.0, 0.4339], ["Ga", 0.1667, 0.1667, 0.4339], ["Ga", 0.3333, 0.5, 0.4339], ["Ga", 0.5, 0.8333, 0.4339], ["Ga", 0.5, 0.3333, 0.4339], ["Ga", 0.6667, 0.6667, 0.4339], ["Ga", 0.8333, 1.0, 0.4339], ["Ga", 0.6667, 0.1667, 0.4339], ["Ga", 0.8333, 0.5, 0.4339], ["Ga", 0.0, 0.8333, 0.4339], ["Ga", 1.0, 0.3333, 0.4339], ["N", 0.0, 0.5, 0.4202], ["N", 0.1667, 0.8333, 0.4202], ["N", 0.0, 0.0, 0.4202], ["N", 0.1667, 0.3333, 0.4202], ["N", 0.3333, 0.6667, 0.4202], ["N", 0.3333, 0.1667, 0.4202], ["N", 0.5, 0.5, 0.4202], ["N", 0.6667, 0.8333, 0.4202], ["N", 0.5, 0.0, 0.4202], ["N", 0.6667, 0.3333, 0.4202], ["N", 0.8333, 0.6667, 0.4202], ["N", 0.8333, 0.1667, 0.4202], ["Ga", 0.0, 0.5, 0.3783], ["Ga", 0.1667, 0.8333, 0.3783], ["Ga", 0.0, 0.0, 0.3783], ["Ga", 0.1667, 0.3333, 0.3783], ["Ga", 0.3333, 0.6667, 0.3783], ["Ga", 0.3333, 0.1667, 0.3783], ["Ga", 0.5, 0.5, 0.3783], ["Ga", 0.6667, 0.8333, 0.3783], ["Ga", 0.5, 0.0, 0.3783], ["Ga", 0.6667, 0.3333, 0.3783], ["Ga", 0.8333, 0.6667, 0.3783], ["Ga", 0.8333, 0.1667, 0.3783], ["N", 0.1667, 0.6667, 0.3646], ["N", 0.3333, 1.0, 0.3646], ["N", 0.1667, 0.1667, 0.3646], ["N", 0.3333, 0.5, 0.3646], ["N", 0.5, 0.8333, 0.3646], ["N", 0.5, 0.3333, 0.3646], ["N", 0.6667, 0.6667, 0.3646], ["N", 0.8333, 1.0, 0.3646], ["N", 0.6667, 0.1667, 0.3646], ["N", 0.8333, 0.5, 0.3646], ["N", 0.0, 0.8333, 0.3646], ["N", 1.0, 0.3333, 0.3646], ["H", 0.3333, 1.0, 0.3427], ["H", 0.1667, 0.1667, 0.3427], ["H", 0.3333, 0.5, 0.3427], ["H", 0.5, 0.8333, 0.3427], ["H", 0.6667, 0.6667, 0.3427], ["H", 0.6667, 0.1667, 0.3427], ["H", 0.8333, 0.5, 0.3427], ["H", 0.0, 0.8333, 0.3427], ["H", 1.0, 0.3333, 0.3427], ["Ga", 0.9993, 0.4955, 0.9964], ["Ga", 0.1644, 0.8257, 0.9971], ["Ga", 0.9995, 0.995, 0.0065], ["Ga", 0.1662, 0.3318, 0.0032], ["Ga", 0.3324, 0.6606, 0.9981], ["Ga", 0.3352, 0.1675, 0.9984], ["Ga", 0.4987, 0.4922, 0.001], ["Ga", 0.6652, 0.8292, 0.9989], ["Ga", 0.4999, 0.9985, 0.0063], ["Ga", 0.6659, 0.332, 0.997], ["Ga", 0.8285, 0.6615, 0.9978], ["Ga", 0.8364, 0.1653, 0.001], ["N", 0.1663, 0.6625, 0.0128], ["N", 0.3301, 0.9963, 0.0122], ["N", 0.167, 0.1618, 0.0145], ["N", 0.3358, 0.4976, 0.0148], ["N", 0.4997, 0.8306, 0.0131], ["N", 0.501, 0.326, 0.0143], ["N", 0.6664, 0.6651, 0.0136], ["N", 0.832, 0.9954, 0.0141], ["N", 0.6676, 0.166, 0.0136], ["N", 0.8324, 0.4973, 0.0121], ["N", 0.9979, 0.8272, 0.0131], ["N", 0.9983, 0.3322, 0.0147], ["Ga", 0.1661, 0.6651, 0.0543], ["Ga", 0.3307, 0.9994, 0.0553], ["Ga", 0.1682, 0.1674, 0.0564], ["Ga", 0.3346, 0.5008, 0.0558], ["Ga", 0.4994, 0.8308, 0.0557], ["Ga", 0.501, 0.3326, 0.0553], ["Ga", 0.6672, 0.6662, 0.0551], ["Ga", 0.8318, 0.9993, 0.0562], ["Ga", 0.668, 0.1691, 0.0558], ["Ga", 0.8335, 0.4995, 0.0541], ["Ga", 0.9993, 0.83, 0.0555], ["Ga", 0.9998, 0.3349, 0.0557], ["N", 0.0, 0.5, 0.0693], ["N", 0.1667, 0.8333, 0.0693], ["N", 0.0, 0.0, 0.0693], ["N", 0.1667, 0.3333, 0.0693], ["N", 0.3333, 0.6667, 0.0693], ["N", 0.3333, 0.1667, 0.0693], ["N", 0.5, 0.5, 0.0693], ["N", 0.6667, 0.8333, 0.0693], ["N", 0.5, 0.0, 0.0693], ["N", 0.6667, 0.3333, 0.0693], ["N", 0.8333, 0.6667, 0.0693], ["N", 0.8333, 0.1667, 0.0693], ["Ga", 0.0, 0.5, 0.1112], ["Ga", 0.1667, 0.8333, 0.1112], ["Ga", 0.0, 0.0, 0.1112], ["Ga", 0.1667, 0.3333, 0.1112], ["Ga", 0.3333, 0.6667, 0.1112], ["Ga", 0.3333, 0.1667, 0.1112], ["Ga", 0.5, 0.5, 0.1112], ["Ga", 0.6667, 0.8333, 0.1112], ["Ga", 0.5, 0.0, 0.1112], ["Ga", 0.6667, 0.3333, 0.1112], ["Ga", 0.8333, 0.6667, 0.1112], ["Ga", 0.8333, 0.1667, 0.1112], ["N", 0.1667, 0.6667, 0.1249], ["N", 0.3333, 1.0, 0.1249], ["N", 0.1667, 0.1667, 0.1249], ["N", 0.3333, 0.5, 0.1249], ["N", 0.5, 0.8333, 0.1249], ["N", 0.5, 0.3333, 0.1249], ["N", 0.6667, 0.6667, 0.1249], ["N", 0.8333, 1.0, 0.1249], ["N", 0.6667, 0.1667, 0.1249], ["N", 0.8333, 0.5, 0.1249], ["N", 0.0, 0.8333, 0.1249], ["N", 1.0, 0.3333, 0.1249], ["Ga", 0.1667, 0.6667, 0.1668], ["Ga", 0.3333, 1.0, 0.1668], ["Ga", 0.1667, 0.1667, 0.1668], ["Ga", 0.3333, 0.5, 0.1668], ["Ga", 0.5, 0.8333, 0.1668], ["Ga", 0.5, 0.3333, 0.1668], ["Ga", 0.6667, 0.6667, 0.1668], ["Ga", 0.8333, 1.0, 0.1668], ["Ga", 0.6667, 0.1667, 0.1668], ["Ga", 0.8333, 0.5, 0.1668], ["Ga", 0.0, 0.8333, 0.1668], ["Ga", 1.0, 0.3333, 0.1668], ["N", 0.0, 0.5, 0.1805], ["N", 0.1667, 0.8333, 0.1805], ["N", 0.0, 0.0, 0.1805], ["N", 0.1667, 0.3333, 0.1805], ["N", 0.3333, 0.6667, 0.1805], ["N", 0.3333, 0.1667, 0.1805], ["N", 0.5, 0.5, 0.1805], ["N", 0.6667, 0.8333, 0.1805], ["N", 0.5, 0.0, 0.1805], ["N", 0.6667, 0.3333, 0.1805], ["N", 0.8333, 0.6667, 0.1805], ["N", 0.8333, 0.1667, 0.1805], ["Ga", 0.0, 0.5, 0.2224], ["Ga", 0.1667, 0.8333, 0.2224], ["Ga", 0.0, 0.0, 0.2224], ["Ga", 0.1667, 0.3333, 0.2224], ["Ga", 0.3333, 0.6667, 0.2224], ["Ga", 0.3333, 0.1667, 0.2224], ["Ga", 0.5, 0.5, 0.2224], ["Ga", 0.6667, 0.8333, 0.2224], ["Ga", 0.5, 0.0, 0.2224], ["Ga", 0.6667, 0.3333, 0.2224], ["Ga", 0.8333, 0.6667, 0.2224], ["Ga", 0.8333, 0.1667, 0.2224], ["N", 0.1667, 0.6667, 0.2361], ["N", 0.3333, 1.0, 0.2361], ["N", 0.1667, 0.1667, 0.2361], ["N", 0.3333, 0.5, 0.2361], ["N", 0.5, 0.8333, 0.2361], ["N", 0.5, 0.3333, 0.2361], ["N", 0.6667, 0.6667, 0.2361], ["N", 0.8333, 1.0, 0.2361], ["N", 0.6667, 0.1667, 0.2361], ["N", 0.8333, 0.5, 0.2361], ["N", 0.0, 0.8333, 0.2361], ["N", 1.0, 0.3333, 0.2361], ["H", 0.3333, 1.0, 0.2579], ["H", 0.1667, 0.1667, 0.2579], ["H", 0.3333, 0.5, 0.2579], ["H", 0.5, 0.8333, 0.2579], ["H", 0.6667, 0.6667, 0.2579], ["H", 0.6667, 0.1667, 0.2579], ["H", 0.8333, 0.5, 0.2579], ["H", 0.0, 0.8333, 0.2579], ["H", 1.0, 0.3333, 0.2579], ["O", 0.9565, 0.0471, 0.8751], ["Sc", 0.8247, 0.2962, 0.937], ["Sc", 0.52, 0.1944, 0.6625], ["Si", 0.3951, 0.0533, 0.7328], ["Sc", 0.3351, 0.3784, 0.8844], ["O", 0.8615, 0.9429, 0.8238], ["O", 0.2128, 0.3828, 0.7555], ["N", 0.1673, 0.3528, 0.9085], ["N", 0.6701, 0.8605, 0.6389], ["O", 0.1395, 0.8148, 0.6438], ["N", 0.1922, 0.1164, 0.7981], ["O", 0.8948, 0.8409, 0.7615], ["O", 0.0547, 0.3159, 0.693], ["Sc", 0.6972, 0.196, 0.8806], ["Sc", 0.7891, 0.3488, 0.775], ["N", 0.9942, 0.4973, 0.7884], ["Sc", 0.017, 0.1738, 0.6646], ["O", 0.4125, 0.1969, 0.8436], ["Sc", 0.6222, 0.5226, 0.7739], ["Sc", 0.8609, 0.4461, 0.7127], ["N", 0.9759, 0.6899, 0.893], ["Sc", 0.8077, 0.9963, 0.9345], ["N", 0.5178, 0.5262, 0.6437], ["Si", 0.9466, 0.5948, 0.8084], ["O", 0.903, 0.6018, 0.683], ["N", 0.0275, 0.8741, 0.6914], ["O", 0.7611, 0.8003, 0.9002], ["Sc", 0.1789, 0.4827, 0.9418], ["O", 0.9653, 0.5713, 0.8435], ["N", 0.484, 0.4716, 0.7385], ["Sc", 0.399, 0.1154, 0.8021], ["Sc", 0.7606, 0.8776, 0.7857], ["Sc", 0.3539, 0.8537, 0.6664], ["O", 0.8239, 0.6617, 0.9577], ["O", 0.1376, 0.8106, 0.959], ["Si", 0.0532, 0.748, 0.6753], ["N", 0.5094, 0.0234, 0.6399], ["N", 0.4922, 0.4775, 0.845], ["N", 0.3111, 0.9732, 0.7628], ["Sc", 0.0018, 0.2577, 0.8826], ["Sc", 0.8365, 0.8479, 0.7204], ["O", 0.0002, 0.0077, 0.9336], ["Sc", 0.8497, 0.8645, 0.6582], ["N", 0.8913, 0.3867, 0.8904], ["O", 0.3081, 0.2065, 0.9046], ["O", 0.6637, 0.3077, 0.9575], ["Sc", 0.1755, 0.1947, 0.9366], ["Sc", 0.035, 0.3324, 0.7341], ["Sc", 0.64, 0.6455, 0.9405], ["N", 0.468, 0.3395, 0.791], ["N", 0.9934, 0.4811, 0.9555], ["O", 0.1499, 0.0656, 0.7354], ["O", 0.1845, 0.34, 0.6416], ["Si", 0.5595, 0.3851, 0.7242], ["N", 0.65, 0.2335, 0.8075], ["O", 0.607, 0.6762, 0.7973], ["O", 0.3188, 0.0195, 0.6998], ["Sc", 0.3168, 0.3319, 0.8201], ["Sc", 0.3561, 0.0849, 0.8795], ["O", 0.7275, 0.4801, 0.8664], ["O", 0.7005, 0.8917, 0.741], ["Sc", 0.7054, 0.0391, 0.7157], ["N", 0.7955, 0.1233, 0.9055], ["N", 0.5263, 0.4951, 0.9079], ["O", 0.705, 0.7088, 0.6878], ["O", 0.8337, 0.6983, 0.6372], ["Sc", 0.7497, 0.9348, 0.8612], ["O", 0.1295, 0.9568, 0.8637], ["Sc", 0.1331, 0.7764, 0.8549], ["Sc", 0.0629, 0.0592, 0.8372], ["Sc", 0.433, 0.8437, 0.8475], ["Sc", 0.3616, 0.557, 0.7354], ["O", 0.5392, 0.1913, 0.9021], ["O", 0.3318, 0.1851, 0.9598], ["O", 0.3452, 0.5414, 0.6916], ["O", 0.444, 0.2207, 0.7337], ["O", 0.7523, 0.2799, 0.6851], ["O", 0.337, 0.6395, 0.9601], ["Sc", 0.7007, 0.5491, 0.6635], ["Sc", 0.989, 0.6581, 0.9389], ["O", 0.7759, 0.5287, 0.8027], ["Si", 0.5015, 0.6172, 0.8263], ["O", 0.3418, 0.5304, 0.8119], ["O", 0.8666, 0.0113, 0.6933], ["O", 0.3814, 0.2125, 0.6408], ["O", 0.6812, 0.0103, 0.7889], ["Sc", 0.4636, 0.9017, 0.7697], ["N", 0.7142, 0.4407, 0.7414], ["N", 0.8037, 0.1531, 0.6429], ["O", 0.3416, 0.6895, 0.6439], ["O", 0.8332, 0.2531, 0.741], ["O", 0.5286, 0.4781, 0.9635], ["O", 0.159, 0.3219, 0.9648], ["O", 0.5329, 0.0377, 0.7332], ["O", 0.1772, 0.7191, 0.6875], ["Sc", 0.2112, 0.5949, 0.7963], ["O", 0.8301, 0.1483, 0.9624], ["O", 0.1949, 0.1694, 0.6842], ["O", 0.6933, 0.3435, 0.6387], ["N", 0.6607, 0.0486, 0.8493], ["O", 0.5506, 0.3716, 0.6889], ["O", 0.0429, 0.7671, 0.8071], ["O", 0.1661, 0.2702, 0.8509], ["Sc", 0.348, 0.3612, 0.6647], ["Si", 0.6258, 0.0728, 0.8151], ["Sc", 0.5206, 0.6948, 0.6665], ["Sc", 0.1041, 0.931, 0.7741], ["Sc", 0.1472, 0.5145, 0.6763], ["Si", 0.6432, 0.9915, 0.6517], ["O", 0.9962, 0.0235, 0.637], ["Sc", 0.6066, 0.3755, 0.8301], ["Si", 0.8899, 0.5276, 0.8761], ["O", 0.673, 0.828, 0.9597], ["O", 0.2428, 0.6985, 0.8325], ["Si", 0.1645, 0.0308, 0.7017], ["O", 0.3241, 0.8899, 0.8749], ["O", 0.3526, 0.6963, 0.7636], ["O", 0.0603, 0.5081, 0.72], ["Sc", 0.3033, 0.2607, 0.7586], ["Sc", 0.6423, 0.6091, 0.8758], ["N", 0.5603, 0.9151, 0.6839], ["Sc", 0.9759, 0.8949, 0.8969], ["Sc", 0.501, 0.3112, 0.9328], ["N", 0.5595, 0.7461, 0.8511], ["N", 0.9816, 0.4503, 0.6449], ["Si", 0.8228, 0.3142, 0.6528], ["N", 0.4478, 0.9582, 0.8111]]}, "definitions": "The barrier for holes is the channel's valence edge less the insulator's, and that for electrons is the insulator's conduction edge less the channel's. By our own rule, the glass's valence edge passes over one filled level for every 20 anions, which in oxides usually puts it 0.2 to 0.7 eV under the highest, and with nitrogen can put it further. Its conduction edge passes over up to as many empty levels that are spread over fewer than ten atoms.", "run_times": ["r²SCAN and HSE06 on the channel's crystal (4 atoms): 11 s on 16 vCPUs (Intel Xeon).", "melt, quench and vibrations of the glass with PET-MAD, 6 runs (110 atoms): 1,286 to 1,954 s each on 4 vCPUs (AMD EPYC, Intel Xeon).", "r²SCAN relaxation of the glass in the DFT code, 6 runs (110 atoms): 197 to 553 s each on 16 vCPUs (Intel Xeon).", "levels of the glass in the DFT code, once with HSE06 and twice with dielectric-dependent PBE0, 6 runs (110 atoms): 325 to 717 s each on 16 vCPUs (Intel Xeon).", "melt and quench of the insulator on the channel with PET-MAD, 10 runs (295 atoms): 1,172 to 1,788 s each on 16 vCPUs (AMD EPYC).", "r²SCAN relaxation of the stack in the DFT code, 10 runs (385 atoms): 402 to 968 s each on 16 vCPUs (Intel Xeon)."]}